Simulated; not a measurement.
{"formula": "ZnInGaTe2Se2", "space_group": "P1", "property": "Bader charges", "method": {"name": "r²SCAN+rVV10, with Bader's analysis of the density", "program": "our DFT code", "known_error": "In our tests on over 100 crystals, our DFT code's and VASP's mean charges of an element differed by 0.01 e in the median, and by about 0.3 e at most, in perchlorates, where our DFT code's match a calculation with all the electrons."}, "notes": ["A Bader charge is not an oxidation state: in a salt it's usually smaller, and in an alloy it also counts how the atoms share the space.", "Our own script averages the atoms' charges, and gives any maximum of the density on a bond between two like atoms of a non-metal or metalloid to those atoms.", "The values leave out spin–orbit coupling.", "The remaining notes are on the crystal's structure and ground state.", "The gap in r²SCAN+rVV10 is typically 20 to 30% too narrow, by our tests.", "With spin–orbit coupling a gap in r²SCAN+rVV10 is usually too narrow, so it needn't be nearer the real one than the gap without."], "values": {"mean_charges_e": {"Zn": 0.69, "In": 0.97, "Ga": 0.89, "Te": -0.51, "Se": -0.76}, "mean_basin_volumes_Å3": {"Zn": 15.9, "In": 22.4, "Ga": 16.4, "Te": 39.8, "Se": 33.4}}, "structure": {"cell": {"a": 5.882, "b": 5.954, "c": 7.055, "alpha": 113.91, "beta": 114.61, "gamma": 89.97}, "sites": [["Zn", "1a", 0, 0, 0], ["In", "1a", 0.5017, 0.4669, 0.0059], ["Ga", "1a", 0.7282, 0.2311, 0.5031], ["Te", "1a", 0.1091, 0.6143, 0.7198], ["Te", "1a", 0.9141, 0.8721, 0.2844], ["Se", "1a", 0.364, 0.3589, 0.2714], ["Se", "1a", 0.6174, 0.0844, 0.7354]], "relaxed_in": "r²SCAN+rVV10", "starting_structure": "a calculated one from the Open Quantum Materials Database"}, "ground_state": {"method": "r²SCAN+rVV10", "program": "our DFT code", "energy_above_hull_meV_per_atom": 28, "magnetic_order": "none"}, "run_times": {"this_property": ["Our DFT code, r²SCAN+rVV10 single point with Bader charges (7 atoms, 240 k-points): 21 s on 16 vCPUs (AMD EPYC)."]}}